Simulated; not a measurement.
{"material": "amorphous Ta₆₀Hf₃₅N₅", "nominal_atomic_percent": {"Hf": 35.0, "N": 5.0, "Ta": 60.0}, "how_its_cells_were_made": "The learned potential PET-MAD-S 1.6 cooled 6 melts of about 100 atoms (starting temperature 4500 K) at 99 to 300 K/ps, with its pressure corrected to DFT's, to 45% of their starting temperature, and then to 300 K in a few ps. VASP, in r²SCAN at one k-point, without spin, then relaxed each glass's atoms and volume at 0 K. Springs keep nitrogen atoms from pairing while a cell is hot, so a real melt might lose that nitrogen as gas. So fast a quench leaves more disorder than a real glass has, and the composition may really crystallise or unmix.", "cell": "Number 3 of 6. One cell's values scatter about the glass's.", "atoms_in_the_cell": {"Hf": 35, "N": 5, "Ta": 61}, "structure": {"method": "A learned potential's quench, relaxed in r²SCAN by VASP.", "cubic_cell_side_angstrom": 12.474, "positions_angstrom": {"Hf": [[1.01, 6.07, 9.7], [11.89, 6.82, 2.77], [11.96, 1.77, 0.94], [4.73, 4.1, 1.33], [3.5, 8.38, 3.85], [5.95, 4.44, 8.66], [2.93, 3.69, 4.32], [7.84, 7.21, 10.19], [4.36, 5.94, 5.89], [9.13, 2.17, 0.28], [2.0, 0.99, 10.99], [10.15, 8.37, 5.15], [3.21, 4.09, 11.19], [5.45, 8.99, 10.88], [8.96, 6.13, 7.55], [2.89, 6.74, 12.34], [1.32, 11.03, 9.1], [7.69, 1.36, 5.17], [6.56, 1.61, 1.85], [10.3, 5.2, 5.01], [12.47, 10.57, 12.0], [7.83, 10.97, 9.88], [0.68, 8.89, 4.79], [9.87, 9.27, 1.96], [5.69, 6.26, 3.06], [8.48, 11.95, 2.58], [0.64, 12.18, 5.88], [3.84, 6.76, 9.38], [0.36, 4.94, 0.23], [6.63, 9.12, 2.99], [1.66, 9.1, 1.55], [11.76, 4.27, 7.64], [9.04, 12.16, 7.35], [0.11, 3.86, 3.45], [11.78, 1.15, 8.16]], "N": [[10.21, 0.49, 1.59], [2.62, 4.76, 0.72], [8.48, 8.67, 3.94], [1.02, 6.93, 1.21], [11.83, 7.02, 4.96]], "Ta": [[9.85, 6.45, 0.14], [11.72, 0.77, 10.89], [8.71, 6.75, 2.87], [5.23, 9.13, 5.86], [3.29, 10.85, 11.87], [7.18, 7.52, 0.59], [6.38, 2.88, 11.36], [7.37, 7.22, 5.34], [0.93, 1.22, 3.53], [4.82, 2.68, 6.66], [10.61, 6.29, 9.88], [1.13, 5.83, 5.33], [6.1, 7.07, 7.84], [7.42, 10.18, 0.32], [2.91, 10.61, 6.25], [12.18, 8.71, 9.51], [10.26, 4.39, 1.87], [5.53, 3.14, 4.11], [11.8, 10.05, 7.08], [7.22, 4.39, 6.03], [6.98, 0.25, 11.85], [4.26, 1.36, 12.41], [9.77, 11.75, 12.34], [9.14, 2.95, 7.66], [9.17, 1.24, 10.01], [6.99, 9.54, 7.68], [2.26, 5.91, 2.58], [1.22, 2.56, 6.25], [9.77, 9.02, 11.29], [7.92, 10.45, 5.14], [8.52, 4.2, 10.2], [4.25, 2.25, 9.29], [10.44, 11.67, 4.91], [11.82, 7.1, 7.15], [10.05, 1.98, 3.14], [4.13, 9.84, 8.54], [1.81, 12.38, 1.15], [7.62, 4.82, 0.61], [3.36, 0.84, 5.32], [2.01, 8.15, 7.45], [7.85, 4.05, 3.32], [4.94, 12.14, 9.92], [10.92, 1.98, 5.63], [11.71, 11.63, 2.44], [5.69, 5.73, 11.36], [1.22, 3.06, 9.36], [2.24, 8.8, 10.54], [2.77, 0.54, 7.92], [5.66, 12.05, 7.0], [4.89, 11.29, 1.54], [2.11, 2.85, 1.39], [11.12, 3.43, 10.58], [2.52, 11.22, 3.55], [10.75, 11.15, 9.55], [5.47, 11.67, 4.24], [6.92, 1.6, 8.52], [12.3, 7.67, 12.12], [4.58, 8.54, 1.14], [3.88, 1.24, 2.7], [9.62, 8.89, 8.28], [2.56, 4.61, 7.65]]}}, "density": {"method": "The volume that VASP's r²SCAN gave after the learned potential's quench.", "known_error": "Against 31 measured amorphous metals it was 3% high on average, and its root-mean-square error in a change was 9%.", "g_per_cm3": 14.8}, "resistivity": {"method": "Calculated by the Kubo–Greenwood formula, in r²SCAN without spin, by our plane-wave PAW DFT code, at 500 eV on a shifted 3×3×3 mesh. The formula's delta function is broadened to a half-width of 0.1 eV at 1/e of its height. The conductivity is averaged over the axes. The structure is VASP's relaxed one, with no thermal motion, so the temperature enters only by the Fermi function. Spin–orbit coupling, localisation beyond the cell, and a real sample's impurities, voids and surfaces are left out.", "known_error": "It narrowly missed our bar on 93 measured amorphous metals with under 40% of Mn, Fe and Co. It was about 10% low on average, and the root-mean-square error of the logarithm was 26% (32% among films), against 53% for one constant. By a split made afterwards, the 71 that are based on transition metals give 21% against 28%, with 83% of clearly different pairs in the right order, where our bar is 85%. All ten that measure over 300 µΩ cm came out at 0.4 to 0.7 of that. Only one of the 93 held nitrogen, and none was a boride or phosphide of an early transition metal.", "at_300_k_microohm_cm": 166.0, "at_other_broadenings_microohm_cm": {"0.05 eV": 171.0, "0.2 eV": 158.0, "0.4 eV": 151.0}, "notes_on_the_results": {"cautions": ["Among the checked alloys that were calculated at 100 to 200 µΩ cm, one constant did as well as this method (22%), so a small difference from another such alloy may not be real."]}}, "density_of_states": {"method": "Our sums over the same levels, in r²SCAN without spin, by our plane-wave PAW DFT code, each broadened by exp(−x²/s²) with s = 0.15 eV, and counting both spins.", "known_error": "It wasn't checked against measurements. A measured Sommerfeld coefficient is larger than the bare one, by the electrons' coupling to vibrations and spins.", "at_the_fermi_level_per_ev_and_atom": 0.84}, "run_times": ["r²SCAN ground state and Kubo–Greenwood sums in our DFT code (101 atoms): 746 s on 16 vCPUs (AMD EPYC)."]}